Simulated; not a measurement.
{"formula": "WRu2Pt", "space_group": "P4/mmm", "property": "electric field gradients and quadrupole couplings", "method": {"name": "r²SCAN", "program": "dft", "known_error": "In our tests on 74 crystals, 83 quadrupole couplings of various elements lay typically 10% from the measured ones, and within 25% four times in five, though small ones can be far off."}, "notes": ["Spin–orbit coupling is left out, which can move the gradients at and beside W and Pt. In our tests it moved some heavy elements' by next to nothing, and Bi's in Bi₂Se₃ by over half."], "caution": "Some of these results are doubtful; see the notes after them.", "values": {"sites": null}, "structure": {"cell": {"a": 3.9, "c": 3.777}, "sites": [["W", "1a", 0, 0, 0], ["Ru", "2e", 0, 0.5, 0.5], ["Pt", "1c", 0.5, 0.5, 0]], "relaxed_in": "r²SCAN", "starting_structure": "a calculated one from the Alexandria database"}, "ground_state": {"method": "r²SCAN", "program": "dft", "energy_above_hull_meV_per_atom": 69, "magnetic_order": "none"}, "notes_on_the_results": {"notes": ["The gradients are for atoms at rest. Vzz is the tensor's principal value of largest size, in 10²¹ V/m², and η its asymmetry. None is given as a value, since a gradient at Pt didn't settle.", "The gradient at Pt didn't settle, since its Vzz of about −0.01 changes by 0.16 on a coarser mesh of k-points.", "Vzz at other sites: W −1.02, Ru +2.29.", "At another element's site that isn't called unsure, a coarser mesh of k-points may change the gradient by up to a quarter, or by 0.04 × 10²¹ V/m² where it is small.", "The remaining notes are on the crystal's structure and ground state.", "The crystal lies 69 meV per atom above another structure of this formula, one from our own calculations in space group Cmcm."]}, "run_times": {"this_property": ["r²SCAN single point with electric field gradients (4 atoms, 16,800 k-points, 800 eV cutoff): 53 s on 16 vCPUs (Intel Xeon).", "r²SCAN single point with electric field gradients (4 atoms, 6,750 k-points, 800 eV cutoff): 45 s on 4 vCPUs (AMD EPYC).", "Together these used 17 vCPU-minutes."]}}